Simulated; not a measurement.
{"material": "amorphous SiO₂/largely crystalline HfO₂ with an oxide layer of 50% Pm and 50% Zr, at 3.6×10¹⁴ cations/cm²", "family": "thinner and thicker dipole layers between amorphous silica and largely crystalline hafnia", "design": {"dopant": "Pm", "codopant": "Zr", "share": 50, "cations": 4}, "added_cations_1e14_per_cm2": {"Pm": 1.81, "Zr": 1.81}, "method": "Learned potentials made this structure. NEP89 quenched the two films, and PET-MAD relaxed them, and then, with every mass set to 25 u, melted the middle of the stack at 5000 K, held it at 3200 K for 4.5 ps, cooled it to 1400 K in 9 ps and then to 100 K, and relaxed it. r²SCAN in our DFT code at 500 eV (PAW, Γ point, dipole correction) then relaxed it for up to 12 steps, towards 0.12 eV/Å. Atoms tagged 0 stayed where the potentials put them, and those tagged 2 moved as one body. The undoped stacks' and crystalline oxides' values were calculated beforehand in our DFT code, with the same PAW files. A threshold shift is the vacuum step of a blank, which is the same stack with a layer of HfO₂, less this stack's. The learned potential is poor for open 4f shells, so it melted La in place of Pm, and only the DFT relaxation tells the two apart. There Pm is trivalent, with its 4f electrons held in the core, so their levels are left out of the gap. The blank's layer has as many cations as this one. What HSE06 adds to the blank is taken from a blank with eight. No cell was tested for whether bonds still join the silica to the hafnia.", "check_against_measurements": "At this dose the method failed its check. With La, Al and Y, mean shifts from the blank were 0.165 V off, where predicting no shift gives 0.166, though the three came out in the measured order. From the stack with no layer, which wasn't the check's zero, they were 0.05 V off. The measured values were interpolated or scaled from other doses, and the other elements and quantities are unchecked at this one. No measured shift was compared for Pm. No measured shift was compared for Zr.", "limits": "There is no silicon channel, gate metal or fixed charge, and the layer was put at the interface by hand. The potentials have no explicit long-range electrostatics. PET-MAD's energies favour large dipoles more than r²SCAN's do, so it probably exaggerates differences between layers. The slab's free faces can set its gap. The melt's height is fixed by an assumed volume for each oxide, which the added thickness mostly repeats.", "note": "This is one small glass. Its step scatters from glass to glass by 0.6 to 1.2 V, depending on the layer, so only the mean of many is a prediction. A state's shares are as our DFT code divides it among the atoms, and another division would give other shares.", "caution": "Some of these results are doubtful; see the notes after them.", "zero_of_the_shifts": "The blank only adds HfO₂ to HfO₂, which should shift nothing, yet its vacuum step lies 0.21 ± 0.05 V from that of the stack with no layer, for an unknown cause. So the zero of these shifts is unsure by about that much, and those from the blank were mostly more negative than the measured ones.", "threshold_shift_of_all_cells_V": {"mean": -0.258, "standard_error": 0.069, "cells": 127, "mean_from_the_stack_with_no_layer": -0.045}, "r2SCAN": {"vacuum_step_hafnia_less_silica_eV": -0.777, "slab_gap_eV": 4.227, "highest_filled_state_shares": {"O": 0.95, "Si": 0.0, "Hf": 0.04, "Zr": 0.0, "Pm": 0.0}, "lowest_empty_state_shares": {"O": 0.48, "Si": 0.03, "Hf": 0.18, "Zr": 0.3, "Pm": 0.01}, "threshold_shift_V": -0.473, "largest_force_left_eV_per_angstrom": 0.109, "dopants": {"Pm": {"effective_coordination_number": 5.02, "oxygen_bond_angstrom": 2.353, "share_of_its_oxygens_on_Si": 0.08, "share_of_its_oxygens_on_Hf": 1.0}, "Zr": {"effective_coordination_number": 4.03, "oxygen_bond_angstrom": 1.984, "share_of_its_oxygens_on_Si": 0.38, "share_of_its_oxygens_on_Hf": 0.62}}, "Si_O_Si_bridges": 45, "oxygens_on_one_Si": 6, "O_O_bonds": 0}, "structure_from_the_learned_potentials": {"cell_angstrom": [10.5, 10.5, 28.0], "elements": "O O Si O O O O O O Si Si Si Si O O Si O Si O O O Si Si O O Si O O Si O O O O Si O Si Si O O Si O O O O O O O O Si O O O Si O O O O Si Si Si Si O Si Si O O O O O Si O O Hf O O Hf O Hf Hf O O O Hf Hf O O Hf O Hf O Hf O O O Hf O Hf O O O O O Hf O O O O O O O O O O O O O O O O Hf O O Hf Hf O O O Hf O O Hf Hf O O O Hf O O Hf Hf O Hf Hf Hf Zr Zr O Pm O Pm O O O O O", "tags": "11001001010010001110111011101010100111100110100101100101011000010011101021212121212121112222221211111221222211121111211111121122221122221221212211111111111", "positions_angstrom": [[0.084, 2.978, 12.985], [4.411, 8.24, 9.952], [0.344, 5.976, 6.244], [9.718, 9.804, 5.432], [4.841, 2.502, 10.53], [4.152, 6.838, 7.931], [7.251, 0.693, 5.317], [9.26, 5.924, 14.423], [0.529, 8.757, 7.551], [6.912, 10.042, 11.425], [0.458, 9.596, 8.923], [3.5, 6.407, 6.504], [2.734, 5.156, 11.394], [6.832, 5.11, 6.794], [0.654, 3.058, 7.976], [5.507, 4.121, 6.662], [6.945, 10.233, 9.824], [9.737, 9.621, 11.697], [8.069, 5.757, 9.146], [6.113, 8.684, 7.936], [2.459, 2.113, 9.606], [5.069, 3.902, 9.78], [7.807, 5.22, 10.639], [4.323, 5.068, 6.047], [9.961, 0.457, 12.603], [1.755, 8.191, 11.276], [1.34, 4.343, 11.171], [5.189, 3.599, 8.17], [0.92, 2.065, 9.186], [5.562, 2.706, 5.79], [3.399, 4.843, 12.839], [8.28, 10.356, 7.52], [6.457, 4.356, 10.469], [6.818, 10.139, 8.203], [4.544, 0.043, 5.4], [9.775, 1.741, 13.645], [3.498, 1.667, 10.749], [6.826, 1.009, 12.077], [9.762, 9.635, 10.065], [5.759, 1.071, 5.954], [3.595, 9.379, 7.551], [2.158, 6.664, 11.21], [7.564, 6.41, 11.678], [9.48, 6.137, 7.174], [3.969, 0.162, 10.466], [8.721, 3.647, 7.524], [3.735, 7.748, 5.542], [1.643, 8.897, 9.823], [0.486, 8.895, 5.917], [10.428, 2.326, 10.427], [9.095, 4.392, 11.224], [1.92, 6.02, 6.722], [4.563, 8.34, 8.355], [8.244, 2.317, 13.771], [1.916, 9.595, 5.472], [3.806, 4.859, 10.194], [0.292, 7.362, 5.348], [4.247, 9.266, 11.171], [6.863, 1.469, 13.628], [8.717, 0.44, 6.048], [3.476, 9.358, 5.922], [0.119, 4.393, 5.765], [10.071, 3.192, 6.759], [10.469, 3.567, 11.473], [9.642, 1.796, 6.047], [0.574, 0.648, 8.547], [2.972, 8.915, 12.117], [10.265, 1.248, 15.097], [5.556, 2.272, 14.122], [8.234, 5.179, 7.661], [8.192, 9.213, 12.036], [5.866, 0.78, 7.55], [6.583, 5.837, 21.157], [7.042, 0.21, 14.631], [4.835, 6.95, 20.866], [6.741, 6.834, 17.048], [6.582, 4.464, 22.629], [4.891, 4.53, 18.46], [1.336, 3.173, 22.257], [6.604, 5.78, 18.94], [3.085, 4.464, 22.628], [6.626, 0.312, 19.025], [8.335, 8.423, 22.252], [3.02, 1.354, 17.217], [1.337, 9.678, 20.67], [3.131, 0.416, 19.043], [8.272, 4.373, 18.556], [10.076, 5.272, 19.066], [3.083, 5.837, 21.154], [3.084, 9.714, 22.629], [10.084, 0.59, 21.153], [10.084, 4.466, 22.629], [3.085, 2.023, 22.683], [6.585, 7.273, 22.682], [1.326, 9.016, 18.517], [1.336, 4.428, 20.673], [10.029, 6.646, 16.142], [4.672, 0.109, 16.962], [1.337, 2.572, 17.775], [4.269, 2.862, 17.57], [8.27, 5.536, 16.903], [8.333, 4.428, 20.674], [8.335, 3.173, 22.256], [3.056, 5.295, 18.951], [10.085, 2.025, 22.681], [3.084, 7.272, 22.679], [4.835, 1.702, 20.866], [10.085, 7.276, 22.68], [8.938, 2.8, 17.532], [3.2, 3.992, 15.286], [6.941, 7.763, 15.054], [8.333, 9.678, 20.669], [9.965, 8.543, 14.724], [1.377, 10.478, 17.044], [8.518, 0.06, 16.912], [3.192, 8.283, 18.57], [8.334, 6.952, 20.865], [5.043, 5.744, 16.748], [2.908, 1.844, 12.225], [8.293, 9.281, 15.327], [5.948, 5.358, 14.132], [6.556, 3.301, 18.582], [10.24, 1.357, 17.182], [6.584, 0.587, 21.156], [9.996, 0.376, 18.973], [8.576, 8.023, 16.961], [10.084, 9.716, 22.622], [1.336, 8.423, 22.253], [4.834, 9.675, 20.672], [1.336, 1.704, 20.866], [8.464, 9.358, 18.64], [1.298, 4.512, 18.368], [4.835, 4.426, 20.671], [6.585, 2.023, 22.682], [6.585, 9.714, 22.628], [4.835, 8.421, 22.255], [10.056, 8.267, 19.057], [8.334, 1.704, 20.865], [3.084, 0.587, 21.157], [4.059, 5.67, 14.743], [1.334, 6.953, 20.864], [4.733, 9.491, 18.628], [10.084, 5.838, 21.157], [4.835, 3.172, 22.255], [7.529, 6.342, 13.655], [3.559, 2.572, 13.983], [0.78, 5.225, 16.652], [1.798, 9.153, 14.917], [6.434, 8.394, 18.229], [6.532, 1.606, 17.087], [3.128, 7.366, 14.716], [0.401, 8.543, 12.123], [5.63, 9.219, 11.992], [2.888, 1.137, 15.147], [1.011, 7.932, 16.782]]}, "structure_after_r2SCAN": {"cell_angstrom": [10.5, 10.5, 28.0], "elements": "O O Si O O O O O O Si Si Si Si O O Si O Si O O O Si Si O O Si O O Si O O O O Si O Si Si O O Si O O O O O O O O Si O O O Si O O O O Si Si Si Si O Si Si O O O O O Si O O Hf O O Hf O Hf Hf O O O Hf Hf O O Hf O Hf O Hf O O O Hf O Hf O O O O O Hf O O O O O O O O O O O O O O O O Hf O O Hf Hf O O O Hf O O Hf Hf O O O Hf O O Hf Hf O Hf Hf Hf Zr Zr O Pm O Pm O O O O O", "tags": "11001001010010001110111011101010100111100110100101100101011000010011101021212121212121112222221211111221222211121111211111121122221122221221212211111111111", "positions_angstrom": [[0.062, 3.067, 12.931], [4.396, 8.25, 9.947], [0.344, 5.976, 6.244], [9.718, 9.804, 5.432], [4.802, 2.564, 10.558], [4.152, 6.838, 7.931], [7.251, 0.693, 5.317], [9.103, 6.09, 14.315], [0.529, 8.757, 7.551], [6.896, 10.06, 11.416], [0.458, 9.596, 8.923], [3.5, 6.407, 6.504], [2.683, 5.191, 11.332], [6.832, 5.11, 6.794], [0.654, 3.058, 7.976], [5.507, 4.121, 6.662], [6.956, 10.238, 9.817], [9.726, 9.673, 11.689], [8.043, 5.793, 9.115], [6.113, 8.684, 7.936], [2.472, 2.098, 9.545], [5.04, 3.938, 9.772], [7.77, 5.271, 10.606], [4.323, 5.068, 6.047], [9.923, 0.564, 12.503], [1.758, 8.248, 11.291], [1.29, 4.403, 11.044], [5.189, 3.599, 8.17], [0.921, 2.065, 9.179], [5.562, 2.706, 5.79], [3.295, 4.822, 12.782], [8.28, 10.356, 7.52], [6.429, 4.398, 10.448], [6.818, 10.139, 8.203], [4.544, 0.043, 5.4], [9.703, 1.837, 13.548], [3.488, 1.676, 10.718], [6.736, 1.024, 12.042], [9.752, 9.614, 10.056], [5.759, 1.071, 5.954], [3.595, 9.379, 7.551], [2.138, 6.717, 11.234], [7.507, 6.51, 11.574], [9.48, 6.137, 7.174], [4.036, 0.19, 10.45], [8.721, 3.647, 7.524], [3.735, 7.748, 5.542], [1.648, 8.922, 9.823], [0.486, 8.895, 5.917], [10.412, 2.354, 10.397], [9.059, 4.444, 11.174], [1.92, 6.02, 6.722], [4.563, 8.34, 8.355], [8.177, 2.427, 13.602], [1.916, 9.595, 5.472], [3.776, 4.912, 10.147], [0.292, 7.362, 5.348], [4.258, 9.286, 11.161], [6.773, 1.601, 13.557], [8.717, 0.44, 6.048], [3.476, 9.358, 5.922], [0.119, 4.393, 5.765], [10.071, 3.192, 6.759], [10.436, 3.625, 11.408], [9.642, 1.796, 6.047], [0.574, 0.648, 8.547], [2.978, 8.978, 12.106], [10.139, 1.327, 15.003], [5.454, 2.417, 13.981], [8.234, 5.179, 7.661], [8.184, 9.264, 12.067], [5.866, 0.78, 7.55], [6.454, 5.794, 21.025], [6.942, 0.411, 14.641], [4.705, 6.907, 20.734], [6.611, 6.848, 16.926], [6.452, 4.421, 22.497], [4.771, 4.509, 18.317], [1.206, 3.13, 22.125], [6.475, 5.764, 18.802], [2.956, 4.421, 22.496], [6.496, 0.291, 18.906], [8.205, 8.38, 22.121], [2.926, 1.342, 17.071], [1.207, 9.636, 20.538], [2.991, 0.39, 18.903], [8.145, 4.37, 18.421], [9.951, 5.243, 18.94], [2.953, 5.794, 21.022], [2.954, 9.671, 22.497], [9.955, 0.547, 21.021], [9.954, 4.424, 22.498], [2.955, 1.98, 22.552], [6.455, 7.23, 22.55], [1.188, 9.051, 18.393], [1.206, 4.385, 20.541], [9.902, 6.676, 16.051], [4.581, 0.101, 16.849], [1.229, 2.561, 17.646], [4.193, 2.831, 17.407], [8.154, 5.568, 16.796], [8.203, 4.385, 20.542], [8.205, 3.13, 22.125], [2.935, 5.255, 18.817], [9.955, 1.982, 22.549], [2.954, 7.23, 22.548], [4.705, 1.659, 20.734], [9.955, 7.233, 22.549], [8.806, 2.79, 17.416], [3.05, 4.013, 15.22], [6.773, 7.88, 14.942], [8.203, 9.635, 20.537], [9.849, 8.733, 14.614], [1.264, 10.488, 16.878], [8.381, 0.086, 16.832], [3.043, 8.276, 18.421], [8.204, 6.91, 20.733], [4.908, 5.762, 16.63], [2.806, 1.83, 12.151], [8.151, 9.364, 15.213], [5.781, 5.5, 14.018], [6.437, 3.295, 18.449], [10.121, 1.368, 17.075], [6.454, 0.544, 21.024], [9.921, 0.328, 18.843], [8.427, 8.054, 16.809], [9.954, 9.673, 22.491], [1.206, 8.38, 22.121], [4.704, 9.632, 20.54], [1.206, 1.662, 20.734], [8.341, 9.334, 18.516], [1.176, 4.491, 18.242], [4.706, 4.383, 20.539], [6.455, 1.98, 22.55], [6.455, 9.671, 22.496], [4.705, 8.378, 22.123], [9.934, 8.231, 18.895], [8.204, 1.661, 20.733], [2.954, 0.544, 21.025], [3.881, 5.721, 14.686], [1.204, 6.91, 20.732], [4.592, 9.459, 18.5], [9.954, 5.796, 21.025], [4.706, 3.129, 22.123], [7.364, 6.476, 13.547], [3.442, 2.623, 13.9], [0.649, 5.245, 16.547], [1.623, 9.203, 14.861], [6.308, 8.368, 18.149], [6.415, 1.553, 17.059], [2.935, 7.396, 14.619], [0.422, 8.64, 12.149], [5.641, 9.191, 11.98], [2.799, 1.12, 15.012], [0.868, 7.982, 16.634]]}, "notes_on_the_results": {"known_limit": "Where our DFT code holds a lanthanide's 4f shell in the core, it uses pslibrary's PAW files with an added f projector. That projector was set by agreement with VASP, so a repeat in VASP isn't wholly independent. "}, "run_times": ["melt and quench of 2 cells with the learned potential PET-MAD, 64 runs (155 atoms): 2,363 to 4,359 s each on 4 vCPUs (AMD EPYC, Intel Xeon).", "r²SCAN relaxation in our DFT code, 127 runs (155 atoms): 109 to 729 s each on 16 vCPUs (AMD EPYC, Intel Xeon).", "HSE06 single point in our DFT code, 4 runs (155 atoms): 402 to 594 s each on 16 vCPUs (AMD EPYC)."]}